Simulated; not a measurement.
{"formula": "MgTa2Pd9", "space_group": "P4/mmm", "property": "relaxed structure and formation energy", "method": {"name": "r²SCAN", "program": "dft", "known_error": "On alloys and other crystals with few anions or none in our tests, it missed measured formation enthalpies by 0.05 eV per atom and volumes by 1.5% on average. Its competing phases and elements may have used any of our builds. Put on one zero, their energies agreed within 0.13 meV per atom in nine of ten, but about one magnetic run in fifty ended in another state."}, "notes": ["A learned potential took the relaxation's first steps, and DFT finished it. No distortion of lower symmetry was looked for, except any that an order of spins or orbitals brings, so the crystal may be unstable against one.", "The values with spin–orbit coupling rest on a further run, with no atom moved. All the others leave it out.", "The hull is built from a list of measured and predicted phases of these elements, in the same method. Most of those were relaxed by a learned potential and then loosely by DFT, which in a few left the potential's cell as it was.", "In our tests the cohesive energies of 22 transition metals missed by 0.4 eV per atom on average, and a compound carries its elements' errors in proportion.", "The states at the Fermi level are averaged over about 0.1 eV.", "A label such as Pd1 counts that element's sites, in the structure's order.", "The formation energy is relative to hcp Mg, bcc Ta and fcc Pd (ferromagnetic in r²SCAN, unlike the real metal; the moments lower that metal by about 10 meV per Pd atom).", "Our list of phases has no other structure of this formula, so none was compared."], "values": {"formation_energy_eV_per_atom": -0.517, "energy_above_hull_meV_per_atom": 15, "cohesive_energy_eV_per_atom": 5.06, "band_gap_eV": 0.0, "states_at_fermi_level_per_eV_per_atom": 0.2, "unenhanced_sommerfeld_coefficient_mJ_per_K2_per_mol_of_atoms": 0.47, "density_g_per_cm3": 12.23, "volume_Å3_per_atom": 15.2, "magnetic_order": "none", "formation_energy_with_spin_orbit_eV_per_atom": -0.517, "band_gap_with_spin_orbit_eV": 0.0, "states_at_fermi_level_with_spin_orbit_per_eV_per_atom": 0.22, "dimensions_of_bonding": 3, "is_polar": false, "nearest_neighbours_Å": {"Ta–Pd": 2.67, "Pd–Pd": 2.74, "Mg–Pd": 2.78}, "neighbours": {"Mg": "12 Pd (4 at 2.78 and 8 at 2.83 Å) [cuboctahedron]", "Ta": "12 Pd (4 at 2.67, 4 at 2.78 and 4 at 2.84 Å) [cuboctahedron]", "Pd1": "4 Mg at 2.78 Å and 8 Pd at 2.83 Å [cuboctahedron]", "Pd2": "8 Pd (4 at 2.74 and 4 at 2.78 Å) and 4 Ta at 2.84 Å [cuboctahedron]", "Pd3": "8 Pd (4 at 2.74 and 4 at 2.77 Å) and 4 Ta at 2.78 Å [cuboctahedron]", "Pd4": "2 Ta at 2.67 Å, 8 Pd (2 at 2.77, 4 at 2.78 and 2 at 2.83 Å) and 2 Mg at 2.83 Å [cuboctahedron]"}, "shortest_distances_of_other_pairs_Å": {"Mg–Ta": 3.85, "Mg–Mg": 3.93, "Ta–Ta": 3.93}, "lowest_mixture_of_other_formulas": [{"formula": "MgTaPd6", "space_group": "P4/mmm", "share_of_atoms": 0.667, "formation_energy_eV_per_atom": -0.558, "structure_is_by_analogy": true}, {"formula": "TaPd3", "space_group": "I4/mmm", "share_of_atoms": 0.333, "formation_energy_eV_per_atom": -0.481, "structure_is_from": "the Materials Project"}], "energy_above_that_mixture_meV_per_atom": 15}, "structure": {"cell": {"a": 3.931, "c": 11.808}, "sites": [["Mg", "1a", 0, 0, 0], ["Ta", "2g", 0, 0, 0.3258], ["Pd", "1c", 0.5, 0.5, 0], ["Pd", "2e", 0, 0.5, 0.5], ["Pd", "2h", 0.5, 0.5, 0.3377], ["Pd", "4i", 0, 0.5, 0.1729]], "relaxed_in": "r²SCAN", "before_relaxation": {"source": "a calculated one from the Alexandria database", "space_group": "P4/mmm", "cell": {"a": 3.962, "c": 11.925}, "sites": [["Mg", "1a", 0, 0, 0], ["Ta", "2g", 0, 0, 0.326], ["Pd", "1c", 0.5, 0.5, 0], ["Pd", "2e", 0, 0.5, 0.5], ["Pd", "2h", 0.5, 0.5, 0.3377], ["Pd", "4i", 0, 0.5, 0.1728]]}}, "notes_on_the_results": {"notes": ["The relaxed crystal is itself among the listed phases, one from Alexandria.", "No lower state came from starting with parallel spins."]}, "run_times": {"relaxation_and_ground_state": ["The learned potential PET-MAD, first guess at the structure, which DFT may not use (12 atoms): 8 s on 4 vCPUs (AMD EPYC).", "r²SCAN single point, 5 runs (12 atoms): from 19 s (50 k-points, spin-polarised) to 40 s (486 k-points) on 4 vCPUs (Intel Xeon), summing to 2.5 min.", "r²SCAN relaxation (12 atoms, 196 k-points, 5 steps): 11 s on 16 vCPUs (Intel Xeon).", "r²SCAN single point with band energies (12 atoms, 256 k-points, bands at 126 k-points): 19 s on 16 vCPUs (Intel Xeon).", "r²SCAN single point with density of states (12 atoms, 128 k-points, 1,024-point k-mesh for the density of states): 15 s on 16 vCPUs (Intel Xeon).", "r²SCAN+SOC single point with density of states (12 atoms, 128 k-points, 1,024-point k-mesh for the density of states): 78 s on 16 vCPUs (Intel Xeon).", "Together these used 43 vCPU-minutes."]}}